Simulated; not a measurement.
{"material": "ZrO2 with Be on 3.12% of the cation sites and compensating vacancies on 1.56% of the O sites, as a (001) film at +2% biaxial strain", "series": ["ZrO2 with 1 X on cation sites and 1 anion vacancy, in a cell of 32 formula units, as a (001) film at +2% strain: the element X changes", "Fluorite oxides with 1 Be on cation sites and 1 anion vacancy, in a cell of 32 formula units, as a (001) film at +2% strain: the host changes", "ZrO2 with 1 Be on cation sites and 1 anion vacancy, in a cell of 32 formula units, as a (001) film: the strain changes"], "method": "Plane-wave PAW DFT in our DFT code, with static nuclei, in a neutral periodic cell of 32 formula units, Zr31BeO63. Structures were searched with the learned potential PET-MAD, which also proposed the steps, and relaxed on r²SCAN+rVV10's forces at the k-point (¼, ¼, ¼). Values in r²SCAN, PBEsol and LDA are each relaxed again in that functional, on its own lattice, and HSE06's are single points on the r²SCAN+rVV10 structures. Energies, gaps and charges are taken on four k-points that include Γ, after a search for lower electronic states, which also tries spin in the main method, and in the others if the gap is narrow. A gap is between the last filled and the first empty level there, a defect's included. The smooth cutoff is centred at 570 eV, or 510 eV in HSE06. The film is a bulk cell with no surfaces, whose plane is held at this strain from the same composition's stress-free polar phase (positive is tensile). It can stretch and shear out of that plane. The polar phase's long axis is a, its polar and spacer layers alternate along b, and its polar axis is c. Space groups are those of the pure oxides. The starting state was tested for a plateau by relaxing its atoms further, towards 0.001 eV/Å, and then its cell if they moved, and any fall of over 0.5 meV per formula unit was kept. The reversed states and any minimum on a route weren't tested so. The cations are in one fixed quasi-random arrangement. Coordinations are Hoppe's effective ones, with their weighted bond lengths. The dopants' and vacancies' sites aren't searched again in the reversed state, so it can differ in energy. Uniform reversal is a climbing elastic band on which the rows of anions along c are held in step, as is the ions' net shift along a and b. The atoms are otherwise free. A barrier is its top over the starting state. That top wasn't tested for a second unstable direction, so a lower way may lie beside it. The polarisation is half the charge that a reversal moves along c, by Berry phases. Those phases, and the images' and the reversed state's energies, are at (¼, ¼, ¼). The steepest slope is the field along c at which the band's own path would run downhill throughout. Nothing is relaxed in a field, so it only estimates the intrinsic coercive field. Real films switch by nuclei and moving walls, at lower fields. The free path holds no atoms, and its barrier depends on the cell's size. It was searched with PET-MAD, on which its way between the saddles rests. The other methods have only the saddle that is highest in the main one.", "known_errors": ["The checks against measurements give mean differences, for r²SCAN+rVV10 unless another method is named. Our marks were set beforehand. A value's is in brackets, and changes between compositions or stresses have to be within 50% of their size, with 80% going the right way.", "The polarisation by the tetragonal route, against spontaneous ones inferred from Y-doped HfO2 films: 12% off on 3 values (mark 20%). This met our marks.", "That polarisation, against √3 times the remanent one of (111) HfO2 films with Ce, Y or Zr: 2.1 times as large on 5 values (mark 20%); the changes are 46% off; 2 of 2 go the right way. This missed our marks. A remanent value counts only the part of a film that is polar and switches.", "The steepest slope of a uniform reversal's energy against its polarisation, on the route where it's least, against the coercive fields along c of (111) HfO2 films with Ce, Y or Zr: 7.7 times as large on 5 values (mark 50%). This missed our marks. Films switch by nuclei and moving walls.", "Barriers have no measured values. Other dopants weren't checked, nor the effects of vacancies or strain.", "VASP's r²SCAN+rVV10 differs by 4% on 22 barriers (of 74 meV per formula unit on average).", "In undoped crystals, on 24 barriers (of 106 meV per formula unit on average), the differences from the RPA are 5% for r²SCAN+rVV10, 7% for r²SCAN, 5% for PBEsol, 9% for LDA and 12% for HSE06.", "The free path is searched twice, the second time harder, and the lower sound one is kept. ", "Our DFT code warns that the Berry phases' mesh is coarse, but 2×2×4 k-points changed 15 polarisations by 0.3% at most.", "Another quasi-random arrangement of the dopants changed 48 uniform barriers by 11% on average, and 37 meV per formula unit at most."], "doubts": ["Some of these results are doubtful; see the notes after them."], "starting_state": {"r²SCAN+rVV10": {"a_b_c_A": [5.375, 5.179, 5.019], "angles_deg": [90.5, 90.4, 90.0], "volume_per_cation_site_A3": 34.92, "by_element": {"Be": {"coordination": 3.0, "bond_A": 1.565, "bader_charge_e": 1.75}, "Zr": {"coordination": 6.4, "bond_A": 2.149, "bader_charge_e": 2.69}, "O": {"coordination": 3.2, "bond_A": 2.124, "bader_charge_e": -1.35}}, "mean_anion_shifts_from_fluorite_A": {"tetragonal_along_a": 0.382, "polar_along_c": 0.234, "antipolar_along_c": 0.255}, "mean_stress_in_the_plane_GPa": 7.4}, "gap_eV": {"r²SCAN+rVV10": 4.02, "HSE06": 5.17}}, "uniform_reversal": {"by the tetragonal structure": {"motion": "The threefold oxygens go back through their fluorite sites, and the same layers end polar.", "barrier_meV_per_formula_unit": null, "polarisation_uC_per_cm2": {"r²SCAN+rVV10": 40.5, "PBEsol": 40.1, "LDA": 45.8}, "reversed_state's_energy_meV_per_formula_unit": {"r²SCAN+rVV10": 2.9, "PBEsol": 0.7, "LDA": 2.9}, "no_field": "The r²SCAN+rVV10 band left this route.", "r²SCAN+rVV10": {"tetragonal_minimum": "a distorted one, in which only 15% of the Hf and Zr that could have eight bonds keep them", "note": "A structure on the way lies below both polar states, so they're only metastable against it.", "anions'_mean_travel_against_the_cations_A": 0.474, "effective_charge_of_an_anion_over_that_travel_e": -1.89, "images": {"charge_switched_uC_per_cm2": [0.0, 6.2, 13.2, 19.7, 25.9, 33.1, 36.1, 39.3, 41.5, 42.3, 44.1, 45.8, 45.7, 46.9, 48.8, 51.3, 54.4, 56.3, 56.6, 50.0, 62.6, 67.1, 71.6, 76.5, 80.9], "energy_meV_per_formula_unit": [0.0, 4.6, 9.7, 3.8, -11.4, 7.6, 12.8, 9.5, 14.1, 33.2, 23.5, 25.7, 29.3, 32.1, 33.1, 28.0, 18.6, 7.3, -18.1, -2.5, 3.3, 6.5, 4.8, 2.9], "largest_force_left_eV_per_A": 0.07}}, "top": {"r²SCAN+rVV10": {"a_b_c_A": [5.375, 5.179, 5.06], "angles_deg": [89.5, 93.3, 90.0], "volume_per_cation_site_A3": 35.15, "by_element": {"Be": {"coordination": 2.0, "bond_A": 1.485, "bader_charge_e": 1.76}, "Zr": {"coordination": 6.1, "bond_A": 2.135, "bader_charge_e": 2.69}, "O": {"coordination": 3.0, "bond_A": 2.116, "bader_charge_e": -1.35}}, "mean_anion_shifts_from_fluorite_A": {"tetragonal_along_a": 0.35, "polar_along_c": -0.024, "antipolar_along_c": 0.035}, "mean_stress_in_the_plane_GPa": 6.0}, "gap_eV": {"r²SCAN+rVV10": 4.49, "HSE06": 5.65}}}, "with the layers changing roles": {"motion": "The spacer layers turn polar as the polar ones turn into spacers. Halfway is the Pbcn structure, or the tetragonal one where the antipolar shift vanishes.", "barrier_meV_per_formula_unit": {"r²SCAN+rVV10": 20.3, "r²SCAN": 14.3, "PBEsol": 15.9, "LDA": 23.6, "HSE06": 9.8}, "HSE06_along_the_band": {"about": "The r²SCAN+rVV10 top is image 8, where the start is 0. HSE06 was run on each inner image whose r²SCAN+rVV10 energy over the start is positive and exceeds 80% of HSE06's at that top, and its highest counts as its top. Its own path wasn't relaxed.", "energy_by_image_meV_per_formula_unit": {"7": -10.4, "8": 8.8, "9": 9.8, "10": 8.5}}, "polarisation_uC_per_cm2": {"r²SCAN+rVV10": 38.5, "r²SCAN": 35.1, "PBEsol": 39.3, "LDA": 42.9}, "steepest_slope_as_a_field_there_and_back_MV_per_cm": {"PBEsol": [42.2, 23.2], "LDA": [37.6, 21.7]}, "reversed_state's_energy_meV_per_formula_unit": {"r²SCAN+rVV10": 4.6, "PBEsol": 3.3, "LDA": 3.0}, "no_field": "In r²SCAN+rVV10 and r²SCAN the band takes another way, or is too irregular for one.", "antipolar_shift_near_halfway_A": {"r²SCAN+rVV10": 0.22, "r²SCAN": 0.24, "PBEsol": 0.24, "LDA": 0.23}, "r²SCAN+rVV10": {"note": "A structure on the way lies below both polar states, so they're only metastable against it.", "anions'_mean_travel_against_the_cations_A": 0.442, "effective_charge_of_an_anion_over_that_travel_e": -1.93, "images": {"charge_switched_uC_per_cm2": [0.0, 8.0, 17.8, 26.6, 33.1, 40.2, 41.2, 50.7, 61.8, 66.5, 70.5, 74.1, 77.1], "energy_meV_per_formula_unit": [0.0, 5.9, 6.9, -10.9, -37.5, -34.1, -11.4, 7.4, 20.3, 18.5, 14.1, 7.4, 4.6], "largest_force_left_eV_per_A": 0.08}}, "top": {"r²SCAN+rVV10": {"a_b_c_A": [5.375, 5.179, 5.071], "angles_deg": [90.3, 92.9, 90.0], "volume_per_cation_site_A3": 35.24, "by_element": {"Be": {"coordination": 3.0, "bond_A": 1.575, "bader_charge_e": 1.75}, "Zr": {"coordination": 6.2, "bond_A": 2.133, "bader_charge_e": 2.69}, "O": {"coordination": 3.0, "bond_A": 2.108, "bader_charge_e": -1.35}}, "mean_anion_shifts_from_fluorite_A": {"tetragonal_along_a": 0.383, "polar_along_c": -0.117, "antipolar_along_c": 0.22}, "mean_stress_in_the_plane_GPa": 5.6}, "gap_eV": {"r²SCAN+rVV10": 4.25, "HSE06": 5.41}}}, "across the cation planes": {"motion": "The threefold oxygens go on through a plane of cations, by the Pbcm structure. That moves charge the opposite way to the other two routes.", "barrier_meV_per_formula_unit": {"r²SCAN+rVV10": 142.5, "r²SCAN": 164.5, "PBEsol": 143.3, "LDA": 126.9, "HSE06": 187.0}, "polarisation_uC_per_cm2": {"r²SCAN+rVV10": 73.7, "r²SCAN": 76.8, "PBEsol": 73.7, "LDA": 71.8}, "steepest_slope_as_a_field_there_and_back_MV_per_cm": {"r²SCAN+rVV10": [21.2, 12.2], "r²SCAN": [21.6, 13.5], "PBEsol": [21.2, 12.6], "LDA": [21.8, 11.8]}, "reversed_state's_energy_meV_per_formula_unit": {"r²SCAN+rVV10": 16.9, "r²SCAN": 18.4, "PBEsol": 14.5, "LDA": 13.3}, "r²SCAN+rVV10": {"anions'_mean_travel_against_the_cations_A": 0.786, "effective_charge_of_an_anion_over_that_travel_e": -2.08, "images": {"charge_switched_uC_per_cm2": [0.0, 7.6, 18.9, 31.6, 49.8, 73.5, 92.4, 110.4, 126.2, 138.5, 147.5], "energy_meV_per_formula_unit": [0.0, 5.7, 49.6, 87.2, 122.7, 142.5, 128.5, 92.7, 51.4, 24.5, 16.9], "largest_force_left_eV_per_A": 0.04}}, "top": {"r²SCAN+rVV10": {"a_b_c_A": [5.375, 5.179, 4.812], "angles_deg": [89.9, 89.8, 90.0], "volume_per_cation_site_A3": 33.49, "by_element": {"Be": {"coordination": 2.9, "bond_A": 1.575, "bader_charge_e": 1.75}, "Zr": {"coordination": 6.4, "bond_A": 2.158, "bader_charge_e": 2.67}, "O": {"coordination": 3.1, "bond_A": 2.126, "bader_charge_e": -1.34}}, "mean_anion_shifts_from_fluorite_A": {"tetragonal_along_a": 0.389, "polar_along_c": 0.613, "antipolar_along_c": 0.598}, "mean_stress_in_the_plane_GPa": 8.3}, "gap_eV": {"r²SCAN+rVV10": 3.23, "HSE06": 4.35}}}}, "easiest_uniform_route": {"r²SCAN+rVV10": "with the layers changing roles", "r²SCAN": "with the layers changing roles", "PBEsol": "with the layers changing roles", "LDA": "with the layers changing roles", "HSE06": "with the layers changing roles"}, "lowest_free_path_found": {"search": "PET-MAD relaxed 14 paths, towards 3 reversed states. The one that was kept, by its r²SCAN+rVV10 top, began as the route by the tetragonal structure, taken as a moving front. It has 1 high summit in PET-MAD, of which r²SCAN+rVV10 refined 1.", "barrier_meV_per_formula_unit": {"r²SCAN+rVV10": 11.7, "PBEsol": 9.0, "LDA": 9.8, "HSE06": 11.3}, "PET-MAD": {"deepest_well_on_the_way_under_both_polar_states_meV_per_formula_unit": 67}, "r²SCAN+rVV10": {"barrier_eV_per_cell": 0.37, "barrier_over_the_lowest_uniform_one": 0.58, "rows_of_oxygen_at_the_top": {"under a fifth of the way": 0, "on their way": 8, "over four fifths of the way": 0}}, "top": {"r²SCAN+rVV10": {"a_b_c_A": [5.375, 5.179, 5.036], "angles_deg": [89.3, 87.9, 90.0], "volume_per_cation_site_A3": 35.02, "by_element": {"Be": {"coordination": 3.9, "bond_A": 1.666, "bader_charge_e": 1.76}, "Zr": {"coordination": 6.0, "bond_A": 2.135, "bader_charge_e": 2.69}, "O": {"coordination": 3.0, "bond_A": 2.113, "bader_charge_e": -1.35}}, "mean_anion_shifts_from_fluorite_A": {"tetragonal_along_a": 0.35, "polar_along_c": -0.018, "antipolar_along_c": -0.014}, "mean_stress_in_the_plane_GPa": 7.5}, "gap_eV": {"r²SCAN+rVV10": 4.43, "HSE06": 5.59}}}, "changes": {"from": "ZrO2 with Be on 3.12% of the cation sites and compensating vacancies on 1.56% of the O sites, as a (001) film at 0% biaxial strain", "the barrier to uniform reversal with the layers changing roles, in meV per formula unit": "Not compared, as the two cases' bands pass by different structures halfway.", "the barrier to uniform reversal across the cation planes, in meV per formula unit": {"methods_agree_on_the_sign": "no"}, "the barrier on the lowest free path found, in meV per formula unit": {"methods_agree_on_the_sign": "yes among these, but there is no value in r²SCAN", "note": "The other case's record lists a doubt on this."}, "the polarisation that reverses by the tetragonal structure, in μC/cm²": {"r²SCAN+rVV10": -8.5, "PBEsol": -9.1, "LDA": -5.3, "methods_agree_on_the_sign": "yes among these, but there is no value in r²SCAN"}, "the polarisation that reverses across the cation planes, in μC/cm²": {"r²SCAN+rVV10": 3.2, "r²SCAN": 4.3, "PBEsol": 2.5, "LDA": 0.6, "methods_agree_on_the_sign": "yes"}}, "r²SCAN+rVV10_structure_at_the_top_with_the_layers_changing_roles": {"cell_A": [[10.75, 0.0, 0.0], [0.0, 10.358, 0.0], [-0.504, -0.048, 10.129]], "fractional_positions": {"Be": "0.0256 0.9758 0.9265", "Zr": "0.0187 0.0003 0.5280; 0.0003 0.2688 0.2940; 0.9740 0.2642 0.7792; 0.0166 0.4964 0.0237; 0.0152 0.5173 0.5170; 0.9938 0.7652 0.2730; 0.9805 0.7607 0.7841; 0.2344 0.9894 0.2696; 0.2347 0.9941 0.7829; 0.2598 0.2524 0.0304; 0.2650 0.2370 0.5134; 0.2432 0.4933 0.2793; 0.2258 0.4913 0.7795; 0.2615 0.7568 0.0311; 0.2646 0.7537 0.5241; 0.5161 0.0017 0.0269; 0.5165 0.0039 0.5240; 0.4921 0.2618 0.2812; 0.4725 0.2684 0.7778; 0.5089 0.5027 0.0265; 0.5122 0.5151 0.5132; 0.4914 0.7659 0.2801; 0.4797 0.7642 0.7826; 0.7432 0.9853 0.2793; 0.7352 0.9936 0.7855; 0.7427 0.2587 0.0147; 0.7650 0.2378 0.5122; 0.7441 0.4877 0.2775; 0.7251 0.4946 0.7748; 0.7633 0.7504 0.0260; 0.7689 0.7505 0.5231", "O": "0.1757 0.1117 0.1236; 0.0969 0.1160 0.3749; 0.1808 0.1006 0.6166; 0.0669 0.0969 0.8523; 0.1036 0.3657 0.1571; 0.1448 0.3694 0.4074; 0.0691 0.3908 0.6617; 0.1325 0.3574 0.9042; 0.1880 0.5910 0.1084; 0.0944 0.6127 0.3619; 0.1793 0.6054 0.6130; 0.0729 0.6037 0.8672; 0.1270 0.8419 0.1629; 0.1437 0.8738 0.4097; 0.0937 0.8694 0.6591; 0.1350 0.8704 0.9078; 0.4364 0.1554 0.1136; 0.3475 0.1390 0.3631; 0.4294 0.1491 0.6152; 0.3225 0.1524 0.8687; 0.3566 0.3854 0.1568; 0.3946 0.3850 0.4067; 0.3196 0.3652 0.6601; 0.3820 0.3990 0.9037; 0.4309 0.6576 0.1129; 0.3440 0.6423 0.3679; 0.4280 0.6545 0.6146; 0.3182 0.6569 0.8594; 0.3626 0.8928 0.1559; 0.3961 0.8837 0.4090; 0.3419 0.8822 0.6592; 0.3893 0.8939 0.9082; 0.6946 0.0970 0.1113; 0.5979 0.1116 0.3679; 0.6811 0.1016 0.6152; 0.5767 0.1128 0.8672; 0.6041 0.3674 0.1511; 0.6470 0.3671 0.4029; 0.5696 0.3915 0.6586; 0.6269 0.3695 0.8997; 0.6851 0.5956 0.1130; 0.5928 0.6081 0.3571; 0.6770 0.6079 0.6118; 0.5734 0.6102 0.8697; 0.6054 0.8694 0.1571; 0.6451 0.8653 0.4073; 0.5908 0.8782 0.6621; 0.6421 0.8687 0.9092; 0.8493 0.1416 0.3535; 0.9290 0.1512 0.6109; 0.8249 0.1557 0.8721; 0.8555 0.3505 0.1584; 0.8974 0.3867 0.4084; 0.8180 0.3644 0.6603; 0.8790 0.3991 0.9055; 0.9306 0.6412 0.1152; 0.8441 0.6371 0.3714; 0.9268 0.6518 0.6183; 0.8209 0.6587 0.8582; 0.8491 0.8677 0.1666; 0.8964 0.8855 0.4102; 0.8426 0.8810 0.6615; 0.8987 0.9006 0.9098"}}, "notes_on_the_results": {"doubts": ["In r²SCAN, the reversed state of the route by the tetragonal structure relaxed to a structure nearer to the monoclinic phase. It ended 0.14 Å rms from the pure monoclinic phase, with 1 atom over 0.7 Å from its sites, and 10% of the way to the polar phase.", "In r²SCAN+rVV10 the band by the tetragonal structure falls into another phase, and has its top between two forms of that, so its top (33.3 meV per formula unit) isn't counted as this route's barrier, and nor are the other methods'.", "In r²SCAN+rVV10 the band with the layers changing roles passes through a structure 38 meV per formula unit below both polar states. The barrier that is given counts from the start, and the climb out of that structure is larger.", "In r²SCAN no saddle was found near the free path's top, so it has no value there.", "In PET-MAD the free path passes through a structure 67 meV per formula unit below both polar states. The barrier that is given counts from the start, and the climb out of that structure is larger.", "The free path's top lies at 0.95 eV a cell in PET-MAD and 0.38 in r²SCAN+rVV10, where an atom has moved 0.54 Å from the path. So the search is a poor guide here, and it wasn't tested that this saddle still joins the two states."]}, "run_times": ["tighter r²SCAN+rVV10 relaxations of the phases in our DFT code, 6 runs (95 atoms): 44 to 84 s each on 8 vCPUs (AMD EPYC, AMD EPYC 9755).", "one route's r²SCAN+rVV10 relaxations and elastic bands in our DFT code, with starts and steps from PET-MAD, 4 runs (95 atoms): 805 to 3,122 s each on 8 vCPUs (AMD EPYC 9755).", "a search for paths with PET-MAD, and its r²SCAN+rVV10 saddles in our DFT code, 2 runs (95 atoms): 812 to 2,761 s each on 16 vCPUs (AMD EPYC 9755, Intel Xeon 6975P-C).", "r²SCAN+rVV10 single points in our DFT code, with a search for lower electronic states and Bader charges (95 atoms): 1,915 s on 8 vCPUs (AMD EPYC 9755).", "the phases, bands and saddle relaxed again in r²SCAN, in our DFT code, with steps from PET-MAD (95 atoms): 2,010 s on 8 vCPUs (AMD EPYC 9755).", "tighter r²SCAN relaxations of the phases in our DFT code (95 atoms): 190 s on 8 vCPUs (AMD EPYC 9755).", "r²SCAN single points in our DFT code, with a search for lower electronic states (95 atoms): 495 s on 8 vCPUs (AMD EPYC 9755).", "the phases, bands and saddle relaxed again in PBEsol, in our DFT code, with steps from PET-MAD (95 atoms): 3,299 s on 8 vCPUs (AMD EPYC 9755).", "tighter PBEsol relaxations of the phases in our DFT code (95 atoms): 191 s on 8 vCPUs (AMD EPYC 9755).", "PBEsol single points in our DFT code, with a search for lower electronic states (95 atoms): 204 s on 8 vCPUs (AMD EPYC 9755).", "the phases, bands and saddle relaxed again in LDA, in our DFT code, with steps from PET-MAD (95 atoms): 2,987 s on 8 vCPUs (AMD EPYC 9755).", "tighter LDA relaxations of the phases in our DFT code (95 atoms): 262 s on 8 vCPUs (AMD EPYC 9755).", "LDA single points in our DFT code, with a search for lower electronic states (95 atoms): 153 s on 8 vCPUs (AMD EPYC 9755).", "HSE06 single points in our DFT code, with a search for lower electronic states, 2 runs (95 atoms): 39 to 74 s each on one H100.", "r²SCAN+rVV10 single points in our DFT code, with a search for lower electronic states and Berry phases (95 atoms): 2,697 s on 8 vCPUs (AMD EPYC 9755).", "r²SCAN single points in our DFT code, with a search for lower electronic states and Berry phases (95 atoms): 1,775 s on 8 vCPUs (AMD EPYC 9755).", "PBEsol single points in our DFT code, with a search for lower electronic states and Berry phases (95 atoms): 711 s on 8 vCPUs (AMD EPYC 9755).", "LDA single points in our DFT code, with a search for lower electronic states and Berry phases (95 atoms): 608 s on 8 vCPUs (AMD EPYC 9755)."]}